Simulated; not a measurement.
{"formula": "Cd6NiO8", "space_group": "Fm-3m", "property": "band gap", "method": {"name": "HSE06, without phonons or spin–orbit coupling, but for the values that name the coupling", "program": "dft", "known_error": "In our tests on eight compounds of Cr, Fe, Co or Ni without moments, HSE06's gap was always wider than the measured one, by 0.5 to 2.3 eV, about as much as it lay above plain r²SCAN's."}, "notes": ["If this gap lies between the filled and the empty d levels of Ni, HSE06 may overstate it, since in pyrite it sets such levels over 1 eV farther apart than GW does (Zhang and Jiang, 2021, Front. Chem. 9, 747972)."], "structure": {"cell": {"a": 9.232}, "sites": [["Cd", "24d", 0, 0.25, 0.25], ["Ni", "4a", 0, 0, 0], ["O", "8c", 0.25, 0.25, 0.25], ["O", "24e", 0.2068, 0, 0]], "relaxed_in": "r²SCAN+U (U = 2.4 eV on Ni)", "starting_structure": "a calculated one from the Open Quantum Materials Database"}, "values": {"band_gap_eV": 1.73, "gap_type": "direct", "valence_top_at": "Γ", "conduction_bottom_at": "Γ", "least_direct_gap_eV": 1.73, "band_gap_with_spin_orbit_eV": 1.72}, "ground_state": {"method": "r²SCAN+U", "program": "dft", "energy_above_hull_meV_per_atom": 26, "band_gap_eV": 0.8, "magnetic_order": "none"}, "notes_on_the_results": {"notes": ["The gap with spin–orbit coupling is HSE06's, less the 0.01 eV that the coupling takes from the gap in r²SCAN on this structure."]}, "run_times": {"this_property": ["HSE06 single point (15 atoms, 4×4×4 k-mesh): 33 s on 16 vCPUs (Intel Xeon).", "r²SCAN single point, 2 runs (15 atoms): 4 s (4×4×4 k-mesh) and 14 s (6×6×6 k-mesh) on 4 vCPUs.", "r²SCAN single point with band energies, 2 runs (15 atoms, 5×5×5 k-mesh): 11 s (bands at 2 k-points) and 15 s (bands at 29 k-points) on 4 vCPUs (Intel Xeon).", "r²SCAN+SOC single point with band energies (15 atoms, 4×4×4 k-mesh, with a search for the band edges over many further k-points): 10 s on 16 vCPUs (Intel Xeon).", "Together these used 14 vCPU-minutes.", "Of these, the runs added for a hybrid functional (methods run: HSE06) used 8.8 vCPU-minutes.", "Of these, the runs added for a study of the band edges with spin–orbit coupling (methods run: r²SCAN, r²SCAN+SOC) used 5.6 vCPU-minutes.", "A calculation may also rest on runs that weren't added for it."]}}